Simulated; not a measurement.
{"formula": "Zr5Ga2Sn2", "space_group": "Cmce", "property": "electric field gradients and quadrupole couplings", "method": {"name": "r²SCAN", "program": "dft", "known_error": "In our tests on 74 crystals, 83 quadrupole couplings of various elements lay typically 10% from the measured ones, and within 25% four times in five, though small ones can be far off."}, "notes": ["The gradients are for atoms at rest. Vzz is the tensor's principal value of largest size. A coupling is the size of eQVzz/h, for the isotope's tabulated quadrupole moment Q (Stone, IAEA, INDC(NDS)-0833, 2021). A site's number counts its element's sites in the structure's order.", "Spin–orbit coupling is left out, which can move the gradients at and beside Sn. In our tests it moved some heavy elements' by next to nothing, and Bi's in Bi₂Se₃ by over half."], "caution": "Some of these results are doubtful; see the notes after them.", "values": {"sites": {"Zr1": {"Vzz_1e21_V_per_m2": 5.09, "asymmetry": 0.26, "isotope": "91Zr", "quadrupole_coupling_size_MHz": 21.7, "highest_NQR_line_MHz": 6.41}, "Zr2": {"Vzz_1e21_V_per_m2": 4.64, "asymmetry": 0.66, "isotope": "91Zr", "quadrupole_coupling_size_MHz": 19.7, "highest_NQR_line_MHz": 5.53}, "Ga": {"Vzz_1e21_V_per_m2": 3.02, "asymmetry": 0.21, "Vzz_axis": "towards a neighbouring Ga", "isotope": "69Ga", "quadrupole_coupling_size_MHz": 12.5, "highest_NQR_line_MHz": 6.29}, "Sn": {"Vzz_1e21_V_per_m2": 13.6, "asymmetry": 0.23}}}, "structure": {"cell": {"a": 14.257, "b": 7.433, "c": 7.384}, "sites": [["Zr", "4a", 0, 0, 0], ["Zr", "16g", 0.1259, 0.1735, 0.3253], ["Ga", "8f", 0, 0.1262, 0.625], ["Sn", "8d", 0.212, 0, 0]], "relaxed_in": "r²SCAN", "starting_structure": "a calculated one from the Alexandria database"}, "ground_state": {"method": "r²SCAN", "program": "dft", "energy_above_hull_meV_per_atom": 92, "magnetic_order": "none"}, "notes_on_the_results": {"notes": ["By Löwdin's projections, Ga's p orbital along the axis of Vzz holds 0.79 electrons, and the two across it 0.93 each on average. These counts move charge from anions to cations, so they compare only between sites with like neighbours, and to about 0.03 electron. In our tests an imbalance of under 0.2 electron followed the gradient poorly.", "At Zr1, Zr2 and Sn, a coarser mesh of k-points may change the gradient by up to a quarter, or by 0.04 × 10²¹ V/m² where it is small."]}, "run_times": {"this_property": ["r²SCAN single point with electric field gradients, 2 runs (18 atoms): 29 s (256 k-points) and 50 s (560 k-points) on 16 vCPUs (Intel Xeon).", "r²SCAN single point (18 atoms, 256 k-points): 42 s on 16 vCPUs (Intel Xeon).", "Together these used 32 vCPU-minutes."]}}